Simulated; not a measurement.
{"material": "amorphous SiO₂/largely crystalline HfO₂ with an oxide layer of 50% Hg and 50% Lu", "family": "dipole layers between amorphous silica and largely crystalline hafnia", "design": {"dopant": "Lu", "codopant": "Hg", "share": 50}, "added_cations_1e14_per_cm2": {"Hg": 3.63, "Lu": 3.63}, "method": "Learned potentials made this structure. NEP89 quenched the two films, and PET-MAD relaxed them, and then, with every mass set to 25 u, melted the middle of the stack at 5000 K, held it at 3200 K for 4.5 ps, cooled it to 1400 K in 9 ps and then to 100 K, and relaxed it. r²SCAN at 500 eV (PAW, Γ point, dipole correction) then relaxed it for up to 12 steps, towards 0.12 eV/Å. Atoms tagged 0 stayed where the potentials put them, and those tagged 2 moved as one body. The undoped stacks' and crystalline oxides' values were calculated beforehand in the DFT code, with the same PAW files. A threshold shift is the vacuum step of a blank, which is the same stack with a layer of HfO₂, less this stack's.", "check_against_measurements": "This method missed its check: for six elements, differences between mean shifts were 0.32 V off, where 0.25 was allowed and predicting no change gives 0.44. That supports a large change's direction, and not its size. The other quantities are unchecked. No measured shift was compared for Hg. No measured shift was compared for Lu.", "limits": "There is no silicon channel, gate metal or fixed charge, and the layer was put at the interface by hand. The potentials have no explicit long-range electrostatics. PET-MAD's energies favour large dipoles more than r²SCAN's do, so it probably exaggerates differences between layers. The slab's free faces can set its gap. The melt's height is fixed by an assumed volume for each oxide, which the added thickness mostly repeats.", "note": "This is one small glass. Its step scatters from glass to glass by 0.6 to 1.2 V, depending on the layer, so only the mean of many is a prediction. A state's shares are as the DFT code divides it among the atoms, and another division would give other shares.", "zero_of_the_shifts": "The blank only adds HfO₂ to HfO₂, which should shift nothing, yet its vacuum step lies 0.26 ± 0.05 V from that of the stack with no layer, for an unknown cause. So the zero of these shifts is unsure by about that much, and those from the blank were mostly more negative than the measured ones.", "r2SCAN": {"vacuum_step_hafnia_less_silica_eV": -1.793, "slab_gap_eV": 3.118, "highest_filled_state_shares": {"Si": 0.02, "O": 0.88, "Hf": 0.01, "Hg": 0.06, "Lu": 0.02}, "lowest_empty_state_shares": {"Si": 0.02, "O": 0.46, "Hf": 0.09, "Hg": 0.41, "Lu": 0.01}, "threshold_shift_V": -0.119, "largest_force_left_eV_per_angstrom": 0.116, "dopants": {"Hg": {"effective_coordination_number": 2.53, "oxygen_bond_angstrom": 2.09, "share_of_its_oxygens_on_Si": 0.45, "share_of_its_oxygens_on_Hf": 0.55}, "Lu": {"effective_coordination_number": 4.92, "oxygen_bond_angstrom": 2.177, "share_of_its_oxygens_on_Si": 0.5, "share_of_its_oxygens_on_Hf": 0.7}}, "Si_O_Si_bridges": 39, "oxygens_on_one_Si": 18, "O_O_bonds": 0}, "structure_from_the_learned_potentials": {"cell_angstrom": [10.5, 10.5, 29.0], "elements": "Si Si O O O O Si Si O Si Si Si O O Si O O O O O Si Si Si O Si Si O O Si Si O Si O O O O O Si Si O O O O O O O O O O O Si O Si O O O Si O O O Si O O O O O O O O Si Si O O O O O O O O Hf Hf O Hf Hf O O Hf O O Hf Hf O O O Hf O O O O O O O Hf O O Hf Hf Hf Hf O O Hf Hf O O O Hf Hf O O O O O O Hf O O Hf Hf O O O O Hf O O Hf O O O Hf O Hf O O O O O Hg O Lu O O O O Hg O Hg Hg Lu Lu Lu", "tags": "010100010111011111010101011000001110111100011011101101011010000110011010122222112222222112211212121211111112222112212221112122121212211111221111111111111111111111", "positions_angstrom": [[0.085, 1.847, 6.248], [1.12, 8.192, 9.292], [5.733, 1.923, 8.911], [1.587, 4.142, 11.267], [9.48, 2.924, 5.617], [9.494, 8.159, 6.188], [8.336, 3.964, 6.244], [8.748, 8.527, 16.19], [6.788, 7.422, 5.959], [3.198, 4.029, 11.258], [6.833, 1.615, 10.067], [2.296, 6.167, 17.729], [6.843, 3.628, 5.669], [3.772, 0.048, 11.139], [3.537, 8.978, 10.858], [5.181, 3.808, 14.511], [7.363, 8.486, 12.279], [8.355, 6.172, 13.381], [8.656, 5.58, 6.14], [5.998, 6.308, 12.31], [0.212, 9.227, 6.539], [0.158, 3.416, 11.473], [4.4, 2.756, 8.516], [0.402, 1.946, 12.165], [8.275, 7.118, 6.62], [8.827, 7.466, 9.669], [1.88, 8.928, 10.538], [4.267, 8.167, 5.177], [3.259, 9.254, 5.927], [3.869, 7.798, 8.295], [1.657, 8.867, 5.816], [5.261, 3.991, 5.93], [8.857, 0.13, 12.146], [3.887, 8.073, 12.14], [8.263, 9.692, 15.136], [4.216, 2.88, 5.305], [7.945, 4.41, 17.587], [7.876, 9.708, 11.314], [4.42, 6.57, 12.459], [3.659, 3.308, 9.866], [1.594, 2.156, 5.699], [10.28, 0.24, 6.052], [2.362, 7.375, 8.723], [4.503, 8.287, 9.705], [9.474, 0.922, 17.305], [8.092, 7.309, 8.24], [8.305, 1.624, 9.348], [3.578, 3.153, 12.601], [6.632, 2.763, 11.203], [3.715, 9.208, 7.498], [3.716, 3.155, 14.251], [8.147, 6.491, 10.761], [5.203, 6.975, 5.856], [2.398, 3.932, 14.938], [8.313, 3.641, 7.825], [8.651, 9.01, 10.075], [7.486, 6.867, 12.203], [0.012, 2.103, 7.85], [10.426, 7.169, 9.665], [4.516, 6.73, 7.296], [3.172, 1.799, 5.976], [5.078, 5.465, 5.231], [3.427, 1.845, 7.587], [9.723, 4.136, 12.584], [9.968, 3.473, 10.007], [3.462, 0.288, 5.42], [4.916, 3.97, 7.543], [2.767, 9.665, 16.551], [6.669, 0.116, 10.703], [9.313, 2.744, 8.718], [9.731, 5.35, 13.686], [0.502, 9.185, 8.158], [5.774, 1.83, 16.738], [4.325, 4.272, 22.01], [1.848, 2.516, 23.768], [4.657, 6.021, 23.822], [9.907, 2.514, 23.823], [1.849, 6.019, 23.769], [3.577, 1.675, 14.88], [4.034, 0.796, 16.617], [3.214, 9.518, 22.295], [7.097, 9.52, 23.767], [5.802, 7.767, 23.396], [0.551, 4.263, 23.398], [4.325, 0.769, 22.011], [1.797, 7.769, 21.809], [0.55, 7.765, 23.396], [0.428, 5.823, 20.163], [1.022, 6.04, 16.737], [0.553, 0.764, 23.398], [8.465, 9.517, 22.295], [5.545, 9.918, 16.196], [8.408, 6.968, 15.995], [9.577, 0.766, 22.01], [2.194, 0.782, 19.53], [7.048, 7.765, 21.809], [7.868, 1.808, 14.923], [1.848, 9.516, 23.768], [3.512, 6.384, 16.691], [7.099, 6.02, 23.769], [4.171, 0.793, 18.737], [5.965, 9.288, 20.014], [7.273, 4.144, 19.552], [0.61, 1.049, 15.196], [5.597, 4.6, 18.462], [0.374, 7.742, 19.818], [0.933, 3.938, 19.708], [3.214, 6.02, 22.295], [5.8, 0.767, 23.397], [4.656, 9.517, 23.822], [7.095, 2.516, 23.767], [0.9, 10.269, 16.761], [9.466, 5.614, 17.038], [9.908, 6.015, 23.82], [1.797, 4.268, 21.812], [9.783, 4.6, 15.199], [8.464, 2.514, 22.296], [8.465, 6.015, 22.295], [4.654, 2.521, 23.823], [8.861, 9.426, 20.173], [2.842, 2.702, 20.168], [0.52, 6.276, 13.572], [9.575, 4.263, 22.011], [8.486, 2.599, 20.155], [3.215, 2.52, 22.295], [7.047, 0.767, 21.811], [7.294, 0.861, 18.671], [5.8, 4.269, 23.398], [7.3, 0.541, 16.579], [7.045, 4.269, 21.812], [0.446, 1.947, 19.802], [1.797, 0.77, 21.81], [9.576, 7.766, 22.008], [7.481, 7.947, 19.291], [7.895, 5.989, 20.124], [3.8, 6.017, 20.308], [5.802, 0.784, 19.923], [0.666, 9.961, 18.895], [4.326, 7.769, 22.008], [9.907, 9.515, 23.822], [9.318, 0.799, 19.284], [9.499, 7.235, 18.495], [4.2, 4.194, 19.681], [2.496, 4.69, 18.48], [5.882, 7.316, 18.391], [3.765, 5.523, 11.387], [7.916, 9.077, 17.508], [2.017, 1.552, 17.493], [6.343, 4.111, 16.189], [2.106, 7.436, 18.731], [4.269, 7.958, 19.601], [10.367, 8.704, 16.172], [3.036, 9.58, 20.273], [0.006, 3.944, 17.94], [5.662, 2.81, 20.215], [4.842, 7.981, 16.3], [3.966, 6.365, 13.97], [6.988, 2.424, 13.139], [2.072, 0.95, 11.651], [0.849, 2.935, 16.171], [2.144, 6.057, 14.81], [9.402, 0.662, 14.005]]}, "structure_after_r2SCAN": {"cell_angstrom": [10.5, 10.5, 29.0], "elements": "Si Si O O O O Si Si O Si Si Si O O Si O O O O O Si Si Si O Si Si O O Si Si O Si O O O O O Si Si O O O O O O O O O O O Si O Si O O O Si O O O Si O O O O O O O O Si Si O O O O O O O O Hf Hf O Hf Hf O O Hf O O Hf Hf O O O Hf O O O O O O O Hf O O Hf Hf Hf Hf O O Hf Hf O O O Hf Hf O O O O O O Hf O O Hf Hf O O O O Hf O O Hf O O O Hf O Hf O O O O O Hg O Lu O O O O Hg O Hg Hg Lu Lu Lu", "tags": "010100010111011111010101011000001110111100011011101101011010000110011010122222112222222112211212121211111112222112212221112122121212211111221111111111111111111111", "positions_angstrom": [[0.085, 1.847, 6.248], [1.142, 8.226, 9.3], [5.733, 1.923, 8.911], [1.603, 4.398, 11.104], [9.48, 2.924, 5.617], [9.494, 8.159, 6.188], [8.336, 3.964, 6.244], [8.942, 9.04, 15.996], [6.788, 7.422, 5.959], [3.216, 4.264, 11.124], [6.826, 1.688, 10.091], [2.432, 6.705, 17.544], [6.843, 3.628, 5.669], [3.831, 0.194, 10.918], [3.583, 9.106, 10.773], [5.261, 4.161, 14.361], [7.465, 8.59, 12.32], [8.311, 6.199, 13.357], [8.656, 5.58, 6.14], [6.0, 6.456, 12.236], [0.212, 9.227, 6.539], [0.226, 3.614, 11.362], [4.4, 2.756, 8.516], [0.532, 2.14, 12.022], [8.275, 7.118, 6.62], [8.828, 7.537, 9.658], [1.926, 9.008, 10.503], [4.267, 8.167, 5.177], [3.259, 9.254, 5.927], [3.869, 7.798, 8.295], [1.657, 8.867, 5.816], [5.261, 3.991, 5.93], [9.072, 0.166, 12.067], [3.968, 8.292, 12.107], [8.487, 10.226, 14.966], [4.216, 2.88, 5.305], [8.044, 4.96, 17.39], [7.969, 9.803, 11.335], [4.426, 6.735, 12.301], [3.649, 3.373, 9.828], [1.594, 2.156, 5.699], [10.28, 0.24, 6.052], [2.362, 7.375, 8.723], [4.532, 8.319, 9.676], [9.752, 1.573, 17.134], [8.092, 7.309, 8.24], [8.314, 1.66, 9.399], [3.575, 3.479, 12.511], [6.565, 2.919, 11.124], [3.715, 9.208, 7.498], [3.775, 3.526, 14.148], [8.166, 6.568, 10.764], [5.203, 6.975, 5.856], [2.445, 4.235, 14.882], [8.313, 3.641, 7.825], [8.588, 9.08, 10.023], [7.5, 6.976, 12.185], [0.012, 2.103, 7.85], [10.43, 7.243, 9.71], [4.516, 6.73, 7.296], [3.172, 1.799, 5.976], [5.078, 5.465, 5.231], [3.427, 1.845, 7.587], [9.813, 4.246, 12.553], [9.963, 3.579, 9.947], [3.462, 0.288, 5.42], [4.916, 3.97, 7.543], [2.98, 10.116, 16.471], [6.726, 0.243, 10.847], [9.313, 2.744, 8.718], [9.784, 5.548, 13.564], [0.502, 9.185, 8.158], [5.959, 2.313, 16.547], [4.498, 4.823, 21.825], [2.021, 3.068, 23.582], [4.83, 6.572, 23.636], [10.08, 3.065, 23.637], [2.021, 6.57, 23.583], [3.738, 2.02, 14.718], [4.24, 1.259, 16.471], [3.387, 10.069, 22.109], [7.27, 10.071, 23.581], [5.975, 8.318, 23.211], [0.724, 4.815, 23.212], [4.498, 1.32, 21.826], [1.97, 8.32, 21.624], [0.723, 8.316, 23.211], [0.576, 6.396, 20.052], [1.129, 6.551, 16.601], [0.726, 1.316, 23.212], [8.638, 10.068, 22.109], [5.746, 10.382, 16.034], [8.563, 7.49, 15.791], [9.75, 1.317, 21.824], [2.369, 1.33, 19.344], [7.22, 8.316, 21.624], [8.091, 2.315, 14.764], [2.021, 10.068, 23.582], [3.621, 6.891, 16.468], [7.272, 6.571, 23.584], [4.364, 1.34, 18.588], [6.136, 9.843, 19.828], [7.424, 4.676, 19.357], [0.78, 1.429, 15.012], [5.722, 5.146, 18.275], [0.523, 8.302, 19.651], [1.064, 4.509, 19.575], [3.387, 6.572, 22.11], [5.973, 1.319, 23.212], [4.829, 10.069, 23.636], [7.268, 3.068, 23.581], [1.108, 10.709, 16.588], [9.583, 6.15, 16.888], [10.081, 6.566, 23.634], [1.97, 4.819, 21.626], [9.963, 4.964, 15.12], [8.637, 3.066, 22.11], [8.638, 6.567, 22.109], [4.827, 3.072, 23.638], [9.043, 9.958, 19.998], [3.017, 3.236, 19.995], [0.506, 6.533, 13.302], [9.748, 4.815, 21.826], [8.657, 3.154, 19.975], [3.387, 3.071, 22.109], [7.22, 1.318, 21.625], [7.506, 1.398, 18.477], [5.972, 4.82, 23.213], [7.494, 1.045, 16.382], [7.218, 4.82, 21.626], [0.62, 2.494, 19.644], [1.97, 1.321, 21.624], [9.748, 8.318, 21.822], [7.647, 8.484, 19.106], [8.04, 6.522, 19.94], [3.974, 6.573, 20.122], [6.011, 1.337, 19.733], [0.816, 10.494, 18.729], [4.499, 8.321, 21.823], [10.08, 10.066, 23.636], [9.522, 1.346, 19.1], [9.656, 7.741, 18.333], [4.341, 4.744, 19.502], [2.62, 5.248, 18.336], [6.055, 7.87, 18.205], [3.803, 5.761, 11.132], [8.149, 9.62, 17.334], [2.186, 2.018, 17.328], [6.414, 4.624, 16.006], [2.25, 7.974, 18.548], [4.424, 8.512, 19.402], [10.564, 9.15, 16.029], [3.191, 10.122, 20.089], [0.083, 4.515, 17.865], [5.837, 3.365, 20.024], [4.96, 8.468, 16.102], [3.886, 6.426, 13.755], [7.042, 2.774, 13.051], [2.18, 1.136, 11.472], [0.796, 3.289, 16.126], [2.084, 6.344, 14.635], [9.614, 1.184, 13.72]]}, "run_times": ["melt and quench of 2 cells with the learned potential PET-MAD, 64 runs (162 atoms): 2,402 to 5,779 s each on 4 vCPUs (AMD EPYC, Intel Xeon).", "r²SCAN relaxation, 122 runs (162 atoms): 155 to 1,559 s each on 16 vCPUs (AMD EPYC, Intel Xeon).", "HSE06 single point, 3 runs (162 atoms): 502 to 911 s each on 16 vCPUs (AMD EPYC, Intel Xeon)."]}